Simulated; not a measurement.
{"formula": "YbPdGa", "space_group": "Pnma", "property": "orbital make-up of the electronic states", "method": {"name": "r²SCAN, with Löwdin's projections of the states", "program": "our DFT code", "known_error": "In our tests on 61 crystals, our DFT code and VASP agreed within 0.05 eV on a centre and 1 point on a share nine times in ten, but another choice of orbitals often changes a share by 10 to 60% of itself, and typically moves a centre by 0.1 eV, or by 0.3 for an early metal's d and 0.7 for a metal's p."}, "notes": ["Our DFT code projects the states on free atoms' orbitals, made orthogonal by Löwdin's method, and our own script averages over energy, so counts and shares are approximate.", "A shell's centre is the mean energy of the middle 80% of its filled states, over all its element's atoms, and its marks are the means around their 10% and 90% points. Its count includes its share of the bonds, so a formally empty shell has one too.", "Energies are from the Fermi level, and states are counted down to −12 eV, or −17 for Yb 5d, Ga 4s and Ga 4p. A shell may have gaps between its marks, so its centre is a mean and needn't be a level. Weight in a distant band can pull a mark far out, and the centre too.", "Densities of states are of both spins, and are converged to about 5%, except beside narrow peaks and in dips. Those at the Fermi level are averaged over about 0.1 eV, so beside a steep edge they take in its tail.", "The rest of the states lies in shells that aren't named, such as most elements' outer s, or in no orbital, as between the atoms. Most metals' empty p shells aren't projected on, so their neighbours' counts and shares take in part of that weight.", "The d shell of Yb is wide enough to take in part of the neighbours' states, so its weight in the filled states and at the Fermi level can be too high.", "These states are calculated without spin–orbit coupling, which would split Yb 4f.", "The remaining notes are on the crystal's structure and ground state.", "r²SCAN binds trivalent Yb too weakly, by about 0.6 eV for each Yb atom beyond its usual error, and divalent YbCl₂ by 0.4, in our tests against measurement. It also puts Yb's filled 4f levels too high, which narrows the gap of a compound of divalent Yb or closes it."], "caution": "The crystal's structure or ground state is in some doubt; see the notes after the results.", "values": {"filled_shells": {"Yb 5d": {"electrons_per_atom": 1.8, "centre_eV": -3.19, "lower_mark_eV": -7.2, "upper_mark_eV": -0.4}, "Yb 4f": {"electrons_per_atom": 13.7, "centre_eV": -0.34, "lower_mark_eV": -0.5, "upper_mark_eV": -0.3}, "Pd 4d": {"electrons_per_atom": 9.2, "centre_eV": -3.47, "lower_mark_eV": -4.4, "upper_mark_eV": -2.3}, "Ga 4s": {"electrons_per_atom": 1.1, "centre_eV": -6.58, "lower_mark_eV": -8.2, "upper_mark_eV": -1.8}, "Ga 4p": {"electrons_per_atom": 2.1, "centre_eV": -2.61, "lower_mark_eV": -5.0, "upper_mark_eV": -0.4}}, "states_at_the_fermi_level_per_eV_per_atom": 0.94, "mean_states_per_eV_per_atom_in_ranges_from_the_fermi_level": {"−1.5 to 0 eV": 3.45, "−0.3 to 0 eV": 3.9, "0 to 0.3 eV": 0.68, "0 to 1.5 eV": 0.5}, "shares_at_the_fermi_level_percent": {"Yb 4f": 44, "Ga 4p": 25, "Yb 5d": 18, "Pd 4d": 7, "Ga 4s": 1, "the rest": 4}, "states_at_the_fermi_level_per_eV_per_atom_of_its_element": {"Yb 5d": 0.51, "Yb 4f": 1.23, "Pd 4d": 0.21, "Ga 4s": 0.042, "Ga 4p": 0.72}}, "structure": {"cell": {"a": 6.927, "b": 4.399, "c": 7.635}, "sites": [["Yb", "4c", 0.0178, 0.25, 0.192], ["Pd", "4c", 0.2858, 0.25, 0.8955], ["Ga", "4c", 0.1676, 0.25, 0.5733]], "relaxed_in": "r²SCAN", "starting_structure": "a calculated one from the Materials Project"}, "ground_state": {"method": "r²SCAN", "program": "our DFT code", "energy_above_hull_meV_per_atom": 0, "magnetic_order": "none"}, "notes_on_the_results": {"notes": ["Within 1.5 eV of the Fermi level the density of states, per eV and atom and averaged over about 0.1 eV, is highest (19.76) at −0.35 eV. It stays above half of that from −0.42 to −0.23 eV. Within 1.5 eV of the Fermi level it is lowest (0.33) at −1.35 eV.", "The remaining notes are on the crystal's structure and ground state.", "Learned potentials relaxed some other structures of this formula and put them higher, and DFT didn't calculate them, so one may still be lower.", "Spin–orbit coupling takes the ground state's density of states at the Fermi level from 0.94 to 1.65 per eV per atom. So large a change may come from a sharp peak, and is then unreliable."]}, "run_times": {"this_property": ["Our DFT code, r²SCAN single point with density of states (12 atoms, 200 k-points, 1,350-point k-mesh for the density of states): 48 s on 16 vCPUs (AMD EPYC)."]}}